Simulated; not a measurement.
{"property": "binding of a point defect to a dislocation", "host": "SiC", "host_structure": "zinc-blende", "dislocation": "30° Shockley partial", "burgers_vector": "1/6⟨112⟩, 1.78 Å long", "line": "⟨110⟩", "glide_plane": "{111}", "core": "Si core", "form": "glide set, with its core atoms paired along the line", "defect": "Cu in place of Si", "series": ["Substitutes for Si, and its vacancy, at the 30° Shockley partial (Si core) in 3C-SiC, by defect", "Cu in place of Si at the dislocations of 3C-SiC, by dislocation"], "definition": "The defect's energy in the perfect crystal less that at its best place found at the core, each over the same cell without it, so that a positive value means attraction. The defect is defined by the atoms added and removed, and may take any shape. The main value has the Fermi level at the middle of each method's own gap, and on each side the charge that HSE06 makes stable there, among those found. The cores' own bands keep their filling.", "cell": "A periodic cell of 576 atoms, 12.3 Å long along the line, has two straight dislocations of opposite sign, joined by a ribbon of intrinsic stacking fault. Each lies 15 Å from the nearest other, and the cell was strained to cancel its mean stress, except along the line. The two cores are chemically unlike. One dislocation takes the defect.", "method": "Plane-wave PAW DFT in our DFT code, at 0 K, with no vibrations or spin–orbit coupling. Every run has a cutoff of 330 eV (the middle of its fade, and below the program's default for many elements) and Gaussian smearing of 0.01 eV. r²SCAN relaxed the structures, at its own lattice. The values in HSE06 and a dielectric-dependent r²SCAN hybrid (15.3% exact exchange, which is 1/ε∞ in r²SCAN) are single points on those. Each supercell's energy follows our DFT code's search for lower electronic states, magnetic ones included. The reference is a perfect supercell of 576 atoms with the same length along the line. Forces are under 0.02 eV/Å, at the k-point (¼, ¼, ¼). Charged cells have Kumagai and Oba's correction, with r²SCAN's static permittivity (a mean of 9.8), and the two cells are aligned by the potential at the atoms farthest from the cores. A charge counts only where our own test finds its carriers bound to the defect, and not spread through the cell or along a core. A carrier that only a hybrid's own relaxation would trap is missed.", "search": "At the core the learned potential PET-MAD made 62 relaxations, from unlike sites and from random leaps. At each charge of the main search another learned potential relaxed 42 starts. DFT relaxed 20 structures: the lowest of those and some sites picked for their strain or bonding, and at other charges its own lowest and some with a bond opened. The perfect crystal was searched likewise, with 9 in DFT.", "known_errors": "This kind of calculation missed its small check against measurements. In Si, r²SCAN binds neutral O 44% and neutral B 90% more strongly than measured, and neutral Au 53% more weakly, though measurements average over sites. A weaker check of sites, mostly against images of nitride alloys, passed with 9 of 10: in eight cases in GaN, AlN and diamond (four from one experiment) r²SCAN puts the solute on the observed side of the core, as its size alone would, and in GaN it picks the dislocation that gathers more Al, but not the one that gathers more Mg. Binding energies in other hosts, and the charge levels, are unchecked. In 15 repeats, a cell with 1.8 times the atoms changed r²SCAN's binding by 0.025 eV (3%) on average, and by up to 0.08 eV (20%) for a charged dopant in GaAs. In 5, a longer line changed it by 0.016 eV (1%) on average. In 29 random cases, two searches from different seeds, one twice as wide and neither with exchanges of atoms, gave main values within 0.05 eV in 25. For a vacancy and an interstitial in SiC they differed by 0.6 and 0.7 eV (19 and 66%). In 6 cases the energy at some charge differed by over 0.1 eV, so the other charges and the levels are less sure. On 67 bindings in 14 semiconductors, r²SCAN in VASP differed by 0.024 eV (2%) on average, and at most by 0.18 eV (43%), for Cu in InP. That leaves out five in which VASP ended in another spin state, and those in which it gave no value. In 58 tests of r²SCAN, PBEsol and RPBE on small cells, these settings gave forces within 0.5% of those at 600 eV with the default cores.", "doubts": ["Some of these results are doubtful; see the notes after them."], "charge": {"at_the_core": 0, "in_the_perfect_crystal": 0}, "binding_energy_eV": {"r²SCAN": 2.42, "HSE06": 2.67, "dielectric-dependent r²SCAN hybrid": 2.59}, "agreement": "All find attraction. They span 0.25 eV, or 10% of their mean size.", "by_charge": {"+3": {"r²SCAN at the core": "3 C at 1.88–1.98 Å, 0.0 μB, but not stable while the clean core is neutral, so the core itself may hold these carriers", "r²SCAN in the perfect crystal": "leaves holes in a band"}, "+2": {"r²SCAN at the core": "leaves holes in a band", "r²SCAN in the perfect crystal": "4 C at 1.98–2.00 Å, 1.0 μB, and metastable, as freeing carriers to a band gains 0.16 eV"}, "+1": {"r²SCAN at the core": "3 C at 1.87–1.98 Å, 0.0 μB", "r²SCAN in the perfect crystal": "4 C at 1.99–2.01 Å, 2.0 μB", "binding_eV": {"r²SCAN": 2.92, "HSE06": 3.33}}, "0": {"r²SCAN at the core": "3 C at 1.89–1.98 Å, 1.0 μB", "r²SCAN in the perfect crystal": "4 C at 2.00–2.01 Å, 3.0 μB", "binding_eV": {"r²SCAN": 2.42, "HSE06": 2.67}}, "−1": {"r²SCAN at the core": "3 C + 1 Si at 1.92–2.45 Å, 0.0 μB", "r²SCAN in the perfect crystal": "4 C at 2.01 Å, 2.0 μB", "binding_eV": {"r²SCAN": 2.13, "HSE06": 2.3}}, "−2": {"r²SCAN at the core": "not calculated", "r²SCAN in the perfect crystal": "4 C at 2.02 Å, 1.0 μB"}, "−3": {"r²SCAN at the core": "not calculated", "r²SCAN in the perfect crystal": "4 C at 2.03 Å, 0.0 μB, and metastable, as freeing carriers to a band gains 0.52 eV"}}, "charge_levels": {"about": "Transitions between the charges that count, in eV above the perfect crystal's valence edge, so with no shallow, hydrogen-like ones. HSE06 has only the charges that r²SCAN makes stable, or nearly so, in or near its gap, at the core or in the crystal. The core's are given only within the window in which the clean core stays neutral, as judged by the clean array's bands and by opening a bond to trap two carriers.", "r²SCAN": {"crystal's_gap": 1.72, "in_the_perfect_crystal": {"+1/0": 0.08, "0/−1": 1.1, "−1/−2": 1.68}, "window": [0.49, 1.72], "at_the_core": {"+1/0": 0.58, "0/−1": 1.38}, "binding_eV_with_the_Fermi_level_at_the_window's_ends": [2.51, 2.09]}, "HSE06": {"crystal's_gap": 2.23, "in_the_perfect_crystal": {"+1/0": 0.16, "0/−1": 1.39, "−1/−2": 1.93}, "window": [0.77, 2.23], "at_the_core": {"+1/0": 0.81, "0/−1": 1.75}, "binding_eV_with_the_Fermi_level_at_the_window's_ends": [2.71, 2.0]}}, "by_place": {"about": "r²SCAN's binding at each unlike place that it relaxed, with the charge −1 there and in the perfect crystal.", "columns": ["x from the core's middle (Å)", "y", "the clean site's volume (% over the crystal's)", "nearest atoms", "binding (eV)"], "rows": [[0.1, 0.5, 11.1, "3 C + 1 Si at 1.92–2.45 Å, with 0 μB, for 2 in the crystal", 2.13], [0.1, 0.6, 11.9, "3 C + 1 Si at 1.92–2.45 Å, with 0 μB, for 2 in the crystal", 2.13], [0.1, 0.6, 11.1, "3 C at 1.92–1.98 Å, with 0 μB, for 2 in the crystal", 2.03], [0.1, 0.6, 11.9, "3 C at 1.92–1.98 Å, with 0 μB, for 2 in the crystal", 2.02], [-0.6, 2.8, -4.6, "4 C at 1.99–2.06 Å, with 0 μB, for 2 in the crystal", 0.58], [-7.9, 8.0, 0.1, "4 C at 1.99–2.04 Å", 0.06, "between the dislocations"]]}, "structures_in_r²SCAN": {"about": "Of the main states. Atoms are given in Å from the guest, with z along the line, and at the core y normal to {111}. The crystal's nearest neighbours are 1.89 Å apart. A Löwdin charge depends on its basis, and suits only a comparison of the two places.", "clean_core": {"period_ang": 6.16, "in_6.16_ang_of_line": {"rings_of_3_4_5_or_7_atoms": {"5": 3}, "atoms_without_their_four_usual_neighbours": {"Si bonded to 3 C and 1 Si": 2}}, "shortest_and_longest_bonds_ang": {"Si–C": [1.84, 2.0], "Si–Si": [2.37, 2.37]}, "least_and_greatest_bond_angle_deg": [91, 124]}, "at_the_core": {"ang_from_the_core's_middle": 0.5, "side": "the extra half-plane's (compressed)", "clean_site's_Voronoi_volume_percent_over_the_crystal's": 11.1, "clean_site's_neighbours": {"C": 3, "Si": 1}, "electron's_potential_energy_at_the_clean_site_over_the_far_atoms'_eV": 0.42, "nearest_atoms": "3 C at 1.89–1.98 Å", "ang_off_its_site": 0.53, "host_atoms_that_moved_over_0.3_bonds": 2, "Lowdin_charge_e": 0.98, "moment_added_to_the_cell_muB": 1.0, "guest's_Hirshfeld_moment_muB": 0.33, "atoms": ["Cu 0.00 0.00 0.00", "C -1.74 -0.71 0.25", "C 1.71 -0.72 -0.52", "C 0.00 1.98 -0.12", "Si 2.50 -0.07 1.03", "Si -0.07 0.10 2.73", "Si -2.49 -0.05 -1.37", "Si -1.43 -2.55 0.43", "Si 1.39 -2.55 -0.76", "Si -0.90 2.51 1.41", "Si 1.75 2.48 -0.27", "C 1.54 -0.71 2.56", "Si -0.87 2.49 -1.64", "Si -2.60 -0.06 1.70", "Si 2.54 -0.07 -2.00", "C -0.46 -3.15 -1.04", "C -1.57 -0.67 -2.91"]}, "in_the_perfect_crystal": {"nearest_atoms": "4 C at 2.00–2.01 Å", "ang_off_its_site": 0.0, "host_atoms_that_moved_over_0.3_bonds": 0, "Lowdin_charge_e": 1.11, "moment_added_to_the_cell_muB": 3.0, "guest's_Hirshfeld_moment_muB": 0.74, "relaxation_volume_from_the_cell's_pressure_ang3": 3.1, "atoms": ["Cu 0.00 0.00 0.00", "C 0.95 -0.67 1.64", "C 0.95 -0.67 -1.64", "C -1.89 -0.67 0.00", "C 0.00 2.01 0.00", "Si -0.01 0.00 3.09", "Si -0.01 0.00 -3.09", "Si 2.68 0.00 1.54", "Si 1.79 2.52 0.00", "Si 0.89 -2.53 1.54", "Si -1.78 -2.53 0.00", "Si 2.68 0.00 -1.54", "Si 0.89 -2.53 -1.54", "Si -0.90 2.52 1.55", "Si -2.67 0.00 1.55", "Si -0.90 2.52 -1.55", "Si -2.67 0.00 -1.55"]}}, "notes_on_the_results": {"doubts": ["Atoms over two bonds from the defect moved by up to 0.7 Å, so the core has shifted or been rebuilt, and the value holds for one defect in each 12 Å of line."]}, "run_times": ["r²SCAN relaxation of the host alone in the dipole's cell, with a search for lower electronic states, in our DFT code (576 atoms): 290 s on 16 vCPUs (AMD EPYC).", "a search of a defect's sites and shapes, with the learned potential PET-MAD, 2 runs (576 atoms): 237 to 335 s each on 16 vCPUs (AMD EPYC).", "r²SCAN relaxation of the defect in the dipole's cell, with a search for lower electronic states, in our DFT code, 20 runs (576 atoms): 30 to 155 s each on one H100.", "relaxations with a learned potential, and not DFT, 12 runs (576 atoms): 5 to 15 s each on one shared H100.", "r²SCAN relaxation of the host after the guest has left, in the dipole's cell, with a search for lower electronic states, in our DFT code, 2 runs (576 atoms): 19 to 20 s each on one H100.", "HSE06 single point of the defect in the dipole's cell, with a search for lower electronic states, in our DFT code, 4 runs (576 atoms): 38 to 58 s each on one H100.", "HSE06 single point of the host alone in the dipole's cell, with a search for lower electronic states, in our DFT code (576 atoms): 27 s on one H200.", "r²SCAN relaxation of carriers that the clean core traps, in the dipole's cell, with a search for lower electronic states, in our DFT code, 2 runs (576 atoms): 298 to 303 s each on 16 vCPUs (AMD EPYC).", "HSE06 single point of carriers that the clean core traps, in the dipole's cell, with a search for lower electronic states, in our DFT code (576 atoms): 28 s on one H200.", "dielectric-dependent r²SCAN hybrid single point of the defect in the dipole's cell, with a search for lower electronic states, in our DFT code (576 atoms): 54 s on one H100.", "dielectric-dependent r²SCAN hybrid single point of the host alone in the dipole's cell, with a search for lower electronic states, in our DFT code (576 atoms): 38 s on one H200.", "r²SCAN relaxation of the host alone in the perfect supercell, with a search for lower electronic states, in our DFT code (576 atoms): 245 s on 16 vCPUs (AMD EPYC).", "r²SCAN relaxation of the defect in the perfect supercell, with a search for lower electronic states, in our DFT code, 9 runs (576 atoms): 33 to 216 s each on one H100.", "HSE06 single point of the defect in the perfect supercell, with a search for lower electronic states, in our DFT code, 5 runs (576 atoms): 35 to 96 s each on one H100.", "HSE06 single point of the host alone in the perfect supercell, with a search for lower electronic states, in our DFT code (576 atoms): 29 s on one H200.", "dielectric-dependent r²SCAN hybrid single point of the defect in the perfect supercell, with a search for lower electronic states, in our DFT code (576 atoms): 46 s on one H100.", "dielectric-dependent r²SCAN hybrid single point of the host alone in the perfect supercell, with a search for lower electronic states, in our DFT code (576 atoms): 36 s on one H200."]}